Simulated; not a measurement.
{"property": "hyperfine couplings of a paramagnetic defect, as ESR and ENDOR would see them", "host": "β-Si₃N₄", "formula": "Si3N4", "defect": "an interstitial N", "symbol": "N_i", "charge": -2, "spin_S": "1/2", "method": "Every coupling is calculated by DFT, and not measured, in the plane-wave PAW program VASP 6.6.1 (a patched build), with the tensors as in Szász, Hornos, Marsman and Gali (Phys. Rev. B 88, 075202). Each is under its method's name: the screened hybrid HSE06; DD-PBE0, an unscreened hybrid with a share of 1/ε∞ = 0.248 of exact exchange (with ε∞ from r²SCAN in our DFT code); the meta-GGA r²SCAN; or the GGA PBEsol. With less exact exchange a trapped carrier tends to spread further. The cell has 168 sites, on r²SCAN's lattice from our DFT code, with the Γ point alone, a cutoff of 400 eV and the PAW files N and Si_GW. The starting structure and the spin came from an earlier search over sites, shapes and spins, in r²SCAN and HSE06 in our DFT code. HSE06 relaxed it at that spin, aiming at forces under 0.05 eV/Å. Each method was then made self-consistent at that one structure and spin, from HSE06's orbitals. The contact term includes VASP's perturbative term for the core's polarisation at N, which VASP finds with a GGA's potential in every method. It leaves out the frozen core's polarisation at Si. The calculation is scalar-relativistic, with no spin–orbit coupling, and so has no g shift and no orbital term. It has no vibrations either. Nuclear spins, moments and abundances are from EasySpin's table, after Stone (IAEA INDC(NDS)-0658 and 0650).", "lab_check": "For nuclei other than transition-metal guests' own, the method passed its check against 73 measured couplings of 45 centres: HSE06's median error in a coupling's size was 7%, with 65 within 30%. DD-PBE0's was 7%, r²SCAN's 10% and PBEsol's 19%. HSE06's median error in 16 measured quadrupole couplings' sizes was 8%, and 58 of 71 centres had the point group of their source's model. Signs weren't checked, and many of the measured values were read from abstracts or from others' tables. Another 8 measured centres have no finished calculation.", "known_error": "In tests in HSE06 on a few centres, the largest coupling of the atom with the most spin changed by up to 7% in a cell twice as large (5 centres, in SiC, AlN, Si₃N₄ and HfO₂), by up to 3% with a higher cutoff and finer grids (9 centres), and by under 1% when relaxed further (10). In the first two of those tests, weaker couplings changed by up to 11% and 6%. All of those were at the Γ point. For five more centres in smaller cells of InGaZnO₄, In₂O₃ and ZnO, three of them at a mean-value point, the higher cutoff and finer grids changed none by over 4%. In narrower gaps the spin reaches further, and the errors are larger: for Se⁺ in Si, in PBEsol, 512 sites on a mesh changed the nearest Si's coupling by about 20%, and a weaker one by over a factor of two. Each PAW file was tested on a few small radicals or free ions, against all-electron X2C in PySCF in the same functional, with the coupling's operator by our own code. Each isotope below has VASP's error in a for the worst test with s-like spin, and for the worst with pure p or d spin, whose a comes from polarisation alone, where there was such a test. Those errors are percentages of the all-electron HSE06 value, and a positive one lies on the side away from zero. With p or d spin, much of r²SCAN's and PBEsol's difference from HSE06 in a is this error in the core's treatment, so b and the atoms' spins compare the functionals more fairly. The field gradients weren't tested in that way. Quadrupole couplings of B, Zn, Ga, Ge and In may be somewhat off. Searching 47 defects again, with three times the random moves, found a state that was over 0.1 eV lower at 5 of their 154 stable charges (3%), all in oxides.", "definitions": "Couplings are for H = S·A·I, with the state's whole spin S, and include the sign of the isotope's magnetic moment. The isotropic part a is the contact term. The axial part b is half of the dipolar principal value of largest size, so an axial tensor has a + 2b along its axis and a − b across it. At g = 2, 28.0 MHz splits a line by 1 mT. Vzz is the electric field gradient's principal value of largest size, and η is |Vxx − Vyy|/|Vzz|. In the methods other than HSE06, b and Vzz are from the principal values whose axes lie nearest to HSE06's. An atom's spin is the net spin, in electrons, of all the space that is nearer to it than to any other atom, so a vacancy's is shared among its neighbours. The parts by angular momentum are those within its PAW sphere, which misses much of a diffuse orbital and can take in some of a neighbour's. Places are in Å from the defect's middle. They and the axes are in the Cartesian frame of the primitive cell below. A small v is a vacancy.", "notes": ["In the search this charge was never the lowest, at any Fermi level in the gap, so it would be seen only out of equilibrium, as after light or irradiation."], "structure_in_HSE06": {"in_words": "One N lies between the sites, with 3 Si at 1.76 to 1.83 Å and 3 N at 2.07 to 2.30 Å.", "atoms_as_element_x_y_z_spin": ["N 0.00 0.00 0.00 0.52", "Si -1.00 -1.30 -0.65 -0.01", "Si -1.18 1.17 0.65 0.00", "Si 1.52 0.82 0.61 0.00", "N -1.79 -0.57 0.87 0.35", "N 0.34 2.10 0.83 0.01", "N 2.13 -0.06 -0.86 0.09"]}, "spin_on_all_atoms_by_element": {"HSE06": {"N": 1.0, "Si": 0.0}, "DD-PBE0": {"N": 1.0, "Si": 0.0}, "r²SCAN": {"N": 1.0, "Si": 0.0}, "PBEsol": {"N": 0.97, "Si": 0.03}}, "isotopes": {"¹⁴N": {"I": "1", "γ/2π_MHz/T": 3.078, "Q_barn": 0.02044, "natural_abundance_percent": 99.632, "tests_on_radicals": {"with s-like spin": {"all_electron_a_in_HSE06_MHz": 127, "VASP's_error_percent": {"HSE06": 2, "r²SCAN": 13, "PBEsol": 5}}, "with pure p spin": {"all_electron_a_in_HSE06_MHz": 26.2, "VASP's_error_percent": {"HSE06": 6, "r²SCAN": 67, "PBEsol": 22}}, "VASP's_error_in_b_in_HSE06_percent": 3}}, "²⁹Si": {"I": "1/2", "γ/2π_MHz/T": -8.465, "natural_abundance_percent": 4.6832, "tests_on_radicals": {"with s-like spin": {"all_electron_a_in_HSE06_MHz": -416, "VASP's_error_percent": {"HSE06": 1, "r²SCAN": -5, "PBEsol": 2}}, "with pure p spin": {"all_electron_a_in_HSE06_MHz": -145, "VASP's_error_percent": {"HSE06": 3, "r²SCAN": -15, "PBEsol": 8}}, "VASP's_error_in_b_in_HSE06_percent": -1}}}, "about_the_shells": "No symmetry was imposed on the runs. The approximate point group has those of the crystal's operations that keep the nearby atoms within 0.07 Å (0.2 Å in a flexible network, if its bonds match), and the main spins and their couplings within 15%, in HSE06 or on a mesh if one was run. Spins and tensors are averaged over it, since the supercell and its k-point often have less symmetry than the defect. Where they split like nuclei by more than that, the group found is too low. A shell is the nuclei of one element that lie about as far from the defect's middle and whose principal values match within about 5% of the largest, by symmetry or by chance. Its values are their mean, and its place, neighbours and axis are those of one of them. Only the defect's own atoms, those with the most spin and the most strongly coupled are given, and none that lies nearly as close to the defect's image in the next cell. The values are for one frozen structure, whose spin can be gathered on fewer atoms than ESR finds. A real centre that hops or tunnels between like distortions shows their average, and one on another of the host's sites may differ.", "approximate_point_group": "C1", "shells": [{"nucleus": "¹⁴N", "count": 1, "role": "the defect's own and the one with the most spin in HSE06", "place_Å": "0.00 0.00 0.00", "neighbours": "3 Si at 1.76 to 1.83 Å", "spin_on_each_atom": {"HSE06": 0.52, "DD-PBE0": 0.521, "r²SCAN": 0.512, "PBEsol": 0.466}, "spin_in_its_sphere_in_HSE06": {"s": 0.014, "p": 0.386}, "isotropic_a_MHz": {"HSE06": 18.0, "DD-PBE0": 17.6, "r²SCAN": 33.4, "PBEsol": 13.4}, "core's_part_of_a_in_HSE06_MHz": -29.9, "axial_b_MHz": {"HSE06": 29.4, "DD-PBE0": 29.4, "r²SCAN": 29.4, "PBEsol": 25.9}, "principal_values_in_HSE06_MHz": [76.8, -11.7, -11.0], "axis_of_b_in_HSE06": "-0.65 -0.29 0.70", "quadrupole_coupling_eQVzz/h_MHz": {"HSE06": 2.93, "DD-PBE0": 2.94, "r²SCAN": 2.87, "PBEsol": 2.51}, "η_in_HSE06": 0.25}, {"nucleus": "¹⁴N", "count": 1, "place_Å": "-1.79 -0.57 0.87", "from_the_nearest_atom_with_the_most_spin_Å": 2.07, "neighbours": "3 Si at 1.70 to 1.86 Å", "spin_on_each_atom": {"HSE06": 0.352, "DD-PBE0": 0.352, "r²SCAN": 0.349, "PBEsol": 0.339}, "spin_in_its_sphere_in_HSE06": {"s": 0.009, "p": 0.25}, "isotropic_a_MHz": {"HSE06": 11.7, "DD-PBE0": 11.6, "r²SCAN": 21.2, "PBEsol": 9.09}, "core's_part_of_a_in_HSE06_MHz": -20.0, "axial_b_MHz": {"HSE06": 19.5, "DD-PBE0": 19.5, "r²SCAN": 19.4, "PBEsol": 18.1}, "principal_values_in_HSE06_MHz": [50.7, -7.97, -7.69], "axis_of_b_in_HSE06": "0.91 0.33 -0.24", "quadrupole_coupling_eQVzz/h_MHz": {"HSE06": 0.48, "DD-PBE0": 0.48, "r²SCAN": 0.49, "PBEsol": 0.45}, "η_in_HSE06": 0.48}, {"nucleus": "²⁹Si", "count": 1, "place_Å": "-1.18 1.17 0.65", "from_the_nearest_atom_with_the_most_spin_Å": 1.79, "neighbours": "5 N at 1.77 to 1.86 Å", "spin_on_each_atom": {"HSE06": -0.003, "DD-PBE0": -0.003, "r²SCAN": -0.003, "PBEsol": 0.005}, "spin_in_its_sphere_in_HSE06": {"s": -0.005, "p": -0.002, "d": 0.008}, "isotropic_a_MHz": {"HSE06": 42.3, "DD-PBE0": 42.4, "r²SCAN": 36.4, "PBEsol": 23.7}, "axial_b_MHz": {"HSE06": -3.42, "DD-PBE0": -3.44, "r²SCAN": -3.39, "PBEsol": -3.05}, "principal_values_in_HSE06_MHz": [47.4, 44.1, 35.5], "axis_of_b_in_HSE06": "0.93 -0.14 -0.34"}, {"nucleus": "²⁹Si", "count": 1, "place_Å": "-1.00 -1.30 -0.65", "from_the_nearest_atom_with_the_most_spin_Å": 1.76, "neighbours": "5 N at 1.76 to 1.86 Å", "spin_on_each_atom": {"HSE06": -0.009, "DD-PBE0": -0.009, "r²SCAN": -0.01, "PBEsol": -0.005}, "spin_in_its_sphere_in_HSE06": {"s": -0.003, "p": -0.005}, "isotropic_a_MHz": {"HSE06": 28.6, "DD-PBE0": 28.6, "r²SCAN": 26.9, "PBEsol": 21.0}, "axial_b_MHz": {"HSE06": -0.69, "DD-PBE0": -0.7, "r²SCAN": -0.67, "PBEsol": -0.64}, "principal_values_in_HSE06_MHz": [29.9, 28.7, 27.2]}, {"nucleus": "¹⁴N", "count": 1, "place_Å": "2.13 -0.06 -0.86", "from_the_nearest_atom_with_the_most_spin_Å": 2.3, "neighbours": "3 Si at 1.70 to 1.83 Å", "spin_on_each_atom": {"HSE06": 0.088, "DD-PBE0": 0.087, "r²SCAN": 0.094, "PBEsol": 0.101}, "spin_in_its_sphere_in_HSE06": {"s": 0.003, "p": 0.06}, "isotropic_a_MHz": {"HSE06": 6.45, "DD-PBE0": 6.48, "r²SCAN": 8.58, "PBEsol": 4.97}, "core's_part_of_a_in_HSE06_MHz": -4.89, "axial_b_MHz": {"HSE06": 5.07, "DD-PBE0": 5.04, "r²SCAN": 5.42, "PBEsol": 5.43}, "principal_values_in_HSE06_MHz": [16.6, 1.44, 1.31], "axis_of_b_in_HSE06": "0.95 -0.15 -0.26", "quadrupole_coupling_eQVzz/h_MHz": {"HSE06": -2.1, "DD-PBE0": -2.11, "r²SCAN": -1.98, "PBEsol": -1.81}, "η_in_HSE06": 0.23}, {"nucleus": "²⁹Si", "count": 1, "place_Å": "1.52 0.82 0.61", "from_the_nearest_atom_with_the_most_spin_Å": 1.83, "neighbours": "5 N at 1.75 to 1.89 Å", "spin_on_each_atom": {"HSE06": 0.005, "DD-PBE0": 0.005, "r²SCAN": 0.004, "PBEsol": 0.008}, "spin_in_its_sphere_in_HSE06": {"s": -0.001, "d": 0.005}, "isotropic_a_MHz": {"HSE06": 11.7, "DD-PBE0": 11.6, "r²SCAN": 10.1, "PBEsol": 3.76}, "axial_b_MHz": {"HSE06": -2.65, "DD-PBE0": -2.66, "r²SCAN": -2.56, "PBEsol": -2.62}, "principal_values_in_HSE06_MHz": [14.7, 14.0, 6.4], "axis_of_b_in_HSE06": "0.90 0.23 0.37"}, {"nucleus": "²⁹Si", "count": 1, "place_Å": "-1.20 -1.45 2.20", "from_the_nearest_atom_with_the_most_spin_Å": 2.89, "neighbours": "4 N at 1.70 to 1.76 Å", "spin_on_each_atom": {"HSE06": -0.001, "DD-PBE0": -0.001, "r²SCAN": -0.001, "PBEsol": 0.004}, "spin_in_its_sphere_in_HSE06": {"s": -0.001, "p": -0.002, "d": 0.002}, "isotropic_a_MHz": {"HSE06": 5.9, "DD-PBE0": 5.85, "r²SCAN": 6.85, "PBEsol": 3.01}, "axial_b_MHz": {"HSE06": -0.56, "DD-PBE0": -0.57, "r²SCAN": -0.55, "PBEsol": -0.57}, "principal_values_in_HSE06_MHz": [6.81, 6.11, 4.77], "axis_of_b_in_HSE06": "-0.61 -0.23 0.76"}, {"nucleus": "¹⁴N", "count": 1, "place_Å": "-2.46 -2.62 2.22", "from_the_nearest_atom_with_the_most_spin_Å": 4.23, "neighbours": "3 Si at 1.69 to 1.74 Å", "spin_on_each_atom": {"HSE06": 0.018, "DD-PBE0": 0.018, "r²SCAN": 0.02, "PBEsol": 0.024}, "spin_in_its_sphere_in_HSE06": {"s": 0.001, "p": 0.012}, "isotropic_a_MHz": {"HSE06": 2.91, "DD-PBE0": 2.9, "r²SCAN": 3.72, "PBEsol": 3.31}, "core's_part_of_a_in_HSE06_MHz": -0.92, "axial_b_MHz": {"HSE06": 1.04, "DD-PBE0": 1.04, "r²SCAN": 1.18, "PBEsol": 1.25}, "principal_values_in_HSE06_MHz": [4.99, 1.92, 1.8], "axis_of_b_in_HSE06": "-0.17 0.91 -0.37", "quadrupole_coupling_eQVzz/h_MHz": {"HSE06": -2.29, "DD-PBE0": -2.3, "r²SCAN": -2.24, "PBEsol": -2.11}, "η_in_HSE06": 0.43}], "agreement_between_methods": {"about": "Each is against HSE06. The overlap is 1 − Σ|s − s′|/Σ(|s| + |s′|) over all atoms, and is 1 where their spins are the same. The counts and the mean are over the shells above that have a principal value of 5 MHz or more in HSE06, and the mean is of the changes' sizes, in the principal value whose axis lies nearest to that of HSE06's largest. DD-PBE0 has nearly HSE06's share of exact exchange in this host, so their agreement is little test.", "DD-PBE0": {"overlap_of_the_atoms'_spins": 1.0, "shells_with_the_same_sign_of_a": "7 of 7", "same_strongest_shell": true, "mean_change_in_the_largest_principal_value_percent": 0}, "r²SCAN": {"overlap_of_the_atoms'_spins": 0.99, "shells_with_the_same_sign_of_a": "7 of 7", "same_strongest_shell": true, "mean_change_in_the_largest_principal_value_percent": 14}, "PBEsol": {"overlap_of_the_atoms'_spins": 0.93, "shells_with_the_same_sign_of_a": "7 of 7", "same_strongest_shell": true, "mean_change_in_the_largest_principal_value_percent": 27}}, "host_crystal": {"space_group": "P6_3/m", "primitive_cell_Å": ["0.0000 0.0000 -2.9061", "3.8027 -6.5865 0.0000", "-7.6055 0.0000 0.0000"], "supercell_matrix": [[0, 2, 1], [0, 1, -1], [-4, -1, 0]], "nearest_image_Å": 13.2}, "run_times": ["a rough start in PBEsol or PBEsol+U, an HSE06 relaxation, and the couplings in HSE06 and then in the three other methods, in VASP (169 atoms): 4,314 s on 16 vCPUs (AMD EPYC)."]}